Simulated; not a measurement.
{"formula": "Ce3Pd20Si6", "space_group": "Fm-3m", "property": "orbital make-up of the electronic states", "method": {"name": "r²SCAN, with Löwdin's projections of the states", "program": "our DFT code", "known_error": "In our tests on 61 crystals, our DFT code and VASP agreed within 0.05 eV on a centre and 1 point on a share nine times in ten, but another choice of orbitals often changes a share by 10 to 60% of itself, and typically moves a centre by 0.1 eV, or by 0.3 for an early metal's d and 0.7 for a metal's p."}, "notes": ["Our DFT code projects the states on free atoms' orbitals, made orthogonal by Löwdin's method, and our own script averages over energy, so counts and shares are approximate.", "The remaining notes are on the crystal's structure and ground state.", "r²SCAN leaves the 4f electron of trivalent Ce at the Fermi level, which can make an insulator a metal. A partly filled 4f shell has several states in r²SCAN, and a calculation can end in one that is up to 0.1 eV per atom above the lowest.", "r²SCAN can give a metal moments that are too large, or that the real one lacks, and can choose the wrong order."], "caution": "The crystal's structure or ground state is in some doubt; see the notes after the results.", "values": {"filled_shells": null, "shares_at_the_fermi_level_percent": null}, "structure": {"cell": {"a": 12.306}, "sites": [["Ce", "4a", 0, 0, 0], ["Ce", "8c", 0.25, 0.25, 0.25], ["Pd", "32f", 0.385, 0.385, 0.385], ["Pd", "48h", 0, 0.1733, 0.1733], ["Si", "24e", 0.2673, 0, 0]], "relaxed_in": "r²SCAN", "starting_structure": "a calculated one from the Materials Project"}, "ground_state": {"method": "r²SCAN", "program": "our DFT code", "energy_above_hull_meV_per_atom": 0, "magnetic_order": "antiferromagnetic"}, "notes_on_the_results": {"notes": ["A run for this analysis departs from the ground state's: a moment differs by 1.20 μB. So one of the two isn't converged, or they are in different states. For that reason its figures, which follow, don't count as the crystal's values. Filled states per atom, of the shells that this analysis covers, with their centre, and in brackets their mean energies around the 10% and the 90% mark: Ce 5d, 2.1 electrons at −3.16 eV (−5.87 to −0.52); Ce 4f, 1.0 electrons at −0.75 eV (−3.39 to −0.10); Pd 4d, 9.3 electrons at −3.36 eV (−5.26 to −1.63); Si 3p, 2.8 electrons at −4.32 eV (−6.33 to −0.69). Energies are from the Fermi level, and states are counted down to −12 eV, or −17 for Ce 5d and Si 3p. A shell may have gaps between its marks, and a little weight in a distant band can pull either one far out. The d shell of Ce is wide enough to take in part of its neighbours' states, so its count can be too high.", "A run for this analysis departs from the ground state's: a moment differs by 1.20 μB. So one of the two isn't converged, or they are in different states. For that reason its figures, which follow, don't count as the crystal's values. States at the Fermi level, per eV and per atom of each element: Ce 5d 0.352, Ce 4f 2.254, Pd 4d 0.153 and Si 3p 0.275. So the states there are 7% Ce 5d, 47% Ce 4f, 21% Pd 4d, 12% Si 3p and 13% in other orbitals. The d shell of Ce is wide enough to take in part of its neighbours' states, so its share can be too high. All the states, of both spins, per eV and atom: 0.494 at the Fermi level. Below it they average 0.591 over 0.3 eV and 0.531 over 1.5 eV, and above it 0.547 and 0.918. Within 1.5 eV of the Fermi level, and averaged over about 0.1 eV, that density is highest (2.56) at the upper end of that range. It is lowest (0.29) at −0.95 eV.", "The remaining notes are on the crystal's structure and ground state.", "Learned potentials relaxed some other structures of this formula and put them higher, and DFT didn't calculate them, so one may still be lower."]}, "run_times": {"this_property": ["Our DFT code, r²SCAN single point with density of states (58 atoms, 5×5×5 k-mesh, 9×9×9 k-mesh for the density of states, spin-polarised): 39 min on 16 vCPUs (AMD EPYC).", "Our DFT code, r²SCAN single point with density of states (58 atoms, 8×8×8 k-mesh, 9×9×9 k-mesh for the density of states, spin-polarised): 89 min on 32 vCPUs (AMD EPYC).", "Our DFT code, r²SCAN single point with density of states, with its SCF unconverged (58 atoms, 8×8×8 k-mesh, 9×9×9 k-mesh for the density of states, spin-polarised): 64 min on 32 vCPUs (AMD EPYC).", "Our DFT code, r²SCAN single point with density of states, out of memory (58 atoms, 8×8×8 k-mesh, 9×9×9 k-mesh for the density of states, spin-polarised): 2 s on 32 vCPUs (AMD EPYC).", "Together these used 92 vCPU-hours."]}}